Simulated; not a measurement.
{"formula": "NaZn(OH)3·3H2O", "space_group": "P-1", "property": "spin–orbit splittings at the band edges", "method": {"name": "r²SCAN with spin–orbit coupling", "program": "dft", "known_error": "In our tests on 11 semiconductors with no atom heavier than tellurium, r²SCAN's split-off energies were typically 5% under the measured ones (in Carrier and Wei, arXiv:cond-mat/0403409), while its gaps are usually too narrow, and its spin splittings have had only one test against measurement (Sakano et al., arXiv:1205.3005)."}, "notes": ["The bands, and so the gap, were made self-consistent with spin–orbit coupling, with no atom moved.", "The crystal has an inversion, which with time reversal keeps every level twofold, so no band's spins are split.", "Coordinates of k are in the reciprocal axes of the conventional cell.", "The remaining notes are on the crystal's structure and ground state.", "The gap in r²SCAN+rVV10 is typically 20 to 30% too narrow, by our tests."], "structure": {"cell": {"a": 3.275, "b": 7.987, "c": 10.996, "alpha": 94.8, "beta": 97.84, "gamma": 94.31}, "sites": [["Na", "2i", 0.1912, 0.2143, 0.2737], ["Zn", "2i", 0.2321, 0.4131, 0.8268], ["O", "2i", 0.1507, 0.3361, 0.649], ["O", "2i", 0.2455, 0.9774, 0.3772], ["O", "2i", 0.2346, 0.6625, 0.5934], ["O", "2i", 0.2344, 0.4533, 0.1501], ["O", "2i", 0.2222, 0.2295, 0.9336], ["O", "2i", 0.3872, 0.8995, 0.8626], ["H", "2i", 0.0651, 0.8121, 0.071], ["H", "2i", 0.1119, 0.8611, 0.3652], ["H", "2i", 0.0979, 0.6699, 0.5093], ["H", "2i", 0.1961, 0.5423, 0.607], ["H", "2i", 0.1995, 0.3813, 0.0722], ["H", "2i", 0.3409, 0.0181, 0.8821], ["H", "2i", 0.5317, 0.9711, 0.4111], ["H", "2i", 0.42, 0.3134, 0.6285], ["H", "2i", 0.5242, 0.8585, 0.9382]], "relaxed_in": "r²SCAN+rVV10", "starting_structure": "a calculated one from the Materials Project"}, "values": {"r²SCAN_gap_without_the_coupling_eV": 4.23, "r²SCAN_gap_with_the_coupling_eV": 4.22, "valence_top_at": "zone-boundary point k = (0, 0, 0.5)", "conduction_bottom_at": "Γ", "valence_spin_splitting_meV": 0, "valence_spin_splitting_coefficient_α_eV_Å": 0, "conduction_spin_splitting_meV": 0, "conduction_spin_splitting_coefficient_α_eV_Å": 0}, "ground_state": {"method": "r²SCAN+rVV10", "program": "dft", "energy_above_hull_meV_per_atom": 8, "magnetic_order": "none"}, "notes_on_the_results": {"notes": ["Without the coupling, neither edge is a threefold level that lies clear of the other bands, so no split-off energy is given."]}, "run_times": {"this_property": ["r²SCAN single point, 2 runs (34 atoms): 5 s (32 k-points) and 14 s (144 k-points) on 16 vCPUs (AMD EPYC).", "r²SCAN single point with band energies, 2 runs (34 atoms, 32 k-points): 7 s (bands at 15 k-points) and 11 s (bands at 129 k-points) on 16 vCPUs (AMD EPYC).", "r²SCAN+SOC single point with band energies (34 atoms, 32 k-points, with a search for the band edges over many further k-points): 21 s on 16 vCPUs (AMD EPYC).", "Together these used 15 vCPU-minutes."]}}